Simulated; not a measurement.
{"fragment": "CH3CHCH", "formula": "C3H5", "face": "η₂-CuAl(001)", "about": "Part of a network of reactions for the thermal atomic layer deposition of CuAl on itself. The slab was cut from the crystal at rev-vdW-DF2's lattice (a = 12.064, b = 4.085, c = 6.914 Å), and is 11.3 Å thick, with its lowest 70% of atoms held and Al and Cu outermost. That cell is monoclinic, with β = 124.9°. In rev-vdW-DF2 it had the lowest surface energy of 43 endings of 6 low-index faces that aren't polar, each in its smallest cell, at chemical potentials midway between those of the film's equilibria with its two neighbouring solids. In rev-vdW-DF2's tests of this slab with Cl, CO and an adatom, a finer k-mesh than the energies' moved an energy of adsorption by up to 0.02 eV (1.6%), a wider cell (where the site was the same) by 0.01 eV (1.1%), and more held layers by 0.05 eV (3.6%), where the percentages are of those energies' mean size. The film is taken to be this form of the crystal, though it may grow in another, or be amorphous.", "method": "Plane-wave PAW DFT. rev-vdW-DF2 made the structures and vibrations, from starts that learned potentials proposed, and r²SCAN+rVV10, optB88-vdW and RPBE are single points on those structures. optB88-vdW is close kin to rev-vdW-DF2, so their agreement shows little, and RPBE has no dispersion, so it binds large fragments too weakly. A star marks what is adsorbed. Each fragment is alone in its cell on a clean face, where a film that grows is crowded and rough. Energies are electronic, with no zero-point energy unless they say so. The slab is Al60Cu55, with its lowest 80 atoms held, in a cell of 1.23 nm² by 30 Å, with a dipole correction. Its k-mesh is 2×2 shifted for structures and 3×3 shifted for energies, which are extrapolated from a Gaussian smearing of 0.2 eV. Each energy had a search for lower electronic states. rev-vdW-DF2's also tested for a magnet, and the other methods have spin only where it found one. Free molecules and solids were relaxed in rev-vdW-DF2 too, in cells and meshes of their own, and each method has one cutoff for them and the slab. Atoms count as bonded within 1.22 times the sum of their covalent radii plus 0.1 Å, and hollows of different stacking aren't told apart. Wavenumbers are with the slab held still, so by the reduced mass the stretch of a bond to one of its atoms is too low, by up to about half where that atom is much the lighter.", "search": "The learned potential PET-MAD relaxed 112 starts, which were made by docking it at random sites. It then tried 64 changes to the lowest. Another learned potential relaxed 144 more starts. DFT relaxed 5 of the proposed structures.", "known_errors": ["Against 9 binding energies of H, O and small molecules on Ru, Rh and Ir, derived from measurements, the mean absolute error was 0.33 eV (29% of the mean size) in rev-vdW-DF2, 0.49 (43%) in r²SCAN+rVV10, 0.33 (29%) in optB88-vdW and 0.29 (25%) in RPBE. In rev-vdW-DF2, all of them were too strong. RPBE's error is mostly that of NH₃ and two alkanes, which it binds too weakly or not at all. In rev-vdW-DF2, 7 differences between them of over 0.2 eV (0.61 on average) were 25% off, and 100% had the right sign. So rev-vdW-DF2 missed our pass mark (0.2 eV and 25%, with differences under 50% off and 85% right in sign). Trends between faces are barely tested. No measured case had a halogen, a precursor or a large ligand, or was on Mo or a compound.", "A random 75 early fragments were searched again, about three times as hard and from another seed. In rev-vdW-DF2 that found a state over 0.1 eV lower (3% of a mean formation energy) in 6 of them, by at most 0.8 eV. The larger ones among them had had about 50 to 65 starts on PET-MAD, where later ones have 112."], "formation_energy_eV": {"reaction": "3 CH4(g) → CH3CHCH* + 3.5 H2(g)", "rev-vdW-DF2": 2.49, "r²SCAN+rVV10": 2.85, "optB88-vdW": 2.37, "RPBE": 3.29, "range": "0.92 eV, 33% of their mean size (0.48 eV without RPBE)", "signs": "agree"}, "in_rev-vdW-DF2": {"bonded": "C to 2 Al; C to 1 Al", "bonds_to_the_slab_Å": {"C1–Al(s)": [2.04, 2.52], "C3–Al(s)": [2.43]}, "own_bonds_Å": {"C1–H2": 1.1, "C1–C3": 1.37, "C3–H4": 1.1, "C3–C5": 1.51, "C5–H6": 1.1, "C5–H7": 1.1, "C5–H8": 1.1}, "bader_charge_e": -0.9, "bader_charges_e": {"C1": -0.71, "H2": 0.01, "C3": -0.25, "H4": -0.0, "C5": 0.02, "H6": 0.01, "H7": 0.02, "H8": 0.01}, "work_function_eV": {"clean": 4.09, "with_it": 3.84}, "largest_move_of_a_slab_atom_Å": 0.4, "wavenumbers_cm-1": "65 86 153 201 211 248 277 570 714 900 940 1003 1026 1178 1250 1353 1419 1427 1481 2922 2923 2935 2981 3013", "poses_and_their_eV_above_it_on_the_structures_mesh": [["C to 2 Al; C to 1 Al", 0.0], ["C to 1 Al", 0.13], ["C to 1 Al and 1 Cu", 0.17]], "structure_Å": "C1 0.00 0.00 1.70; H2 -0.37 0.97 2.06; C3 1.20 -0.37 2.25; H4 1.60 -1.37 2.00; C5 1.91 0.34 3.37; H6 1.60 1.39 3.43; H7 1.67 -0.14 4.33; H8 3.00 0.30 3.26; Al(s) 1.87 0.56 0.11; Al(s) -1.15 -0.90 0.28"}, "run_times": ["a search for a fragment's poses with the learned potential PET-MAD (123 atoms): 814 s on 16 vCPUs (Intel Xeon).", "relaxations with a learned potential, and not DFT (123 atoms): 27 s on one shared H100.", "rev-vdW-DF2 relaxation of a slab, 6 runs (115 to 123 atoms): 109 to 519 s each on 16 vCPUs (AMD EPYC, Intel Xeon).", "rev-vdW-DF2 single point on a slab, with a search for lower electronic states, 3 runs (115 to 123 atoms): 36 to 535 s each on 16 vCPUs (AMD EPYC, Intel Xeon).", "r²SCAN+rVV10 single point on a slab, with a search for lower electronic states, 2 runs (115 to 123 atoms): 228 to 800 s each on 16 vCPUs (AMD EPYC, Intel Xeon).", "optB88-vdW single point on a slab, with a search for lower electronic states, 2 runs (115 to 123 atoms): 135 to 200 s each on 16 vCPUs (Intel Xeon).", "RPBE single point on a slab, with a search for lower electronic states, 2 runs (115 to 123 atoms): 85 to 133 s each on 16 vCPUs (AMD EPYC, Intel Xeon).", "rev-vdW-DF2 force constants of an adsorbate by finite differences in the DFT code, 2 runs (123 atoms): 578 to 612 s each on 16 vCPUs (Intel Xeon)."]}